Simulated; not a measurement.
{"formula": "Ta2PdSe4S2", "space_group": "C2/m", "property": "one free layer's structure and bands, and the energy to peel it off the crystal", "method": {"name": "r²SCAN+rVV10", "program": "dft", "known_error": "In our tests its exfoliation energies lay within the wide scatter of measurements for three crystals and 35% under the one measurement for a fourth, and of gapless layers only graphene has been compared, whose work function it put 0.3 eV too low."}, "notes": ["The layer's values leave out spin–orbit coupling.", "The shortest contact between the crystal's layers is Se–Se.", "The layer was relaxed with about 14 Å of vacuum between its images, keeping its symmetry, and wasn't tested for distortions or unstable vibrations. Its cell is converged to about 0.3% by its stress, with any steps made between relaxations in fixed cells.", "The space group and the ground state are the bulk crystal's, as are the sizes of the errors in the later notes, though their warnings about the method hold for the layer too."], "caution": "Some of these results are doubtful; see the notes after them.", "structure": {"free_layer": {"layer_group_in_its_standard_setting": "c2/m11", "cell": {"a": 3.357, "b": 9.481, "gamma": 100.2}, "columns": ["element", "x", "y", "height_Å"], "atoms": [["Pd", 0.0, 0.0, 0.0], ["Ta", 0.3468, 0.6937, -0.452], ["Ta", 0.6532, 0.3063, 0.452], ["Se", 0.9189, 0.8378, -1.931], ["Se", 0.1086, 0.2172, -1.377], ["Se", 0.8914, 0.7828, 1.377], ["Se", 0.0811, 0.1622, 1.931], ["S", 0.7585, 0.5169, -1.254], ["S", 0.2415, 0.4831, 1.254]], "relaxed_in": "r²SCAN+rVV10"}, "bulk_crystal": {"cell": {"a": 12.493, "b": 3.362, "c": 10.347, "beta": 116.74}, "sites": [["Pd", "2a", 0, 0, 0], ["Ta", "4i", 0.3139, 0, 0.7001], ["Se", "4i", 0.0098, 0, 0.2428], ["Se", "4i", 0.2194, 0, 0.1288], ["S", "4i", 0.3328, 0, 0.4599]], "relaxed_in": "r²SCAN+rVV10", "starting_structure": "a calculated one from the Open Quantum Materials Database"}}, "values": {"exfoliation_energy_meV_per_Å2": 21.5, "exfoliation_energy_meV_per_atom": 75, "layer_band_gap_eV": 0.0, "layer_states_at_fermi_level_per_eV_per_atom": 0.15, "layer_band_overlap_eV": 0.35, "layer_work_function_eV": 5.25, "layer_magnetic_order": "none", "layer_thickness_between_outermost_nuclei_Å": 3.86, "layer_strain_when_freed_percent": {"least": -0.5, "greatest": -0.1}, "layer_spacing_in_the_crystal_Å": 6.16, "shortest_contact_between_layers_Å": 3.51}, "ground_state": {"method": "r²SCAN+rVV10", "program": "dft", "energy_above_hull_meV_per_atom": 0, "magnetic_order": "none"}, "notes_on_the_results": {"notes": ["The layer's bands overlap only slightly, and the method makes gaps too narrow, so the real layer may have one."]}, "run_times": {"this_property": ["r²SCAN+rVV10 single point, 14 runs (9 atoms): from 12 s (102 k-points, cell with vacuum) to 39 s (1,122 k-points) on 16 vCPUs (AMD EPYC), summing to 7.2 min.", "r²SCAN+rVV10 relaxation in a fixed cell, 4 runs (9 atoms, 102 k-points, cell with vacuum): from 20 s (4 steps) to 22 s (5 steps) on 16 vCPUs (AMD EPYC), summing to 82 s.", "r²SCAN+rVV10 single point with band energies, 2 runs (9 atoms, 102 k-points, cell with vacuum): 15 s (bands at 20 k-points) and 17 s (bands at 114 k-points) on 16 vCPUs.", "Together these used 2.4 vCPU-hours."]}}